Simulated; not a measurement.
{"formula": "AgPd4O8", "space_group": "R-3m", "property": "band gap", "method": {"name": "HSE06, without phonons or spin–orbit coupling", "program": "dft", "known_error": "In our tests HSE06 and r²SCAN disagreed on which magnets are half-metals, as on Co₂MnSi and Co₂FeSi, and we have no test of one spin's gap against measurement."}, "notes": ["HSE06 exaggerates a metal's splitting of the spins, and can make a half-metal of one that really has no such gap, or no moments.", "The calculation keeps the crystal's symmetry, so it could miss a gap that needs orbitals or charges to order, or atoms to pair.", "Spin–orbit coupling, which is left out, can open a gap in a partly filled 4d or 5d shell.", "The remaining notes are on the crystal's structure and ground state.", "Without a U, r²SCAN can turn an insulating oxide or halide with moments into a metal.", "r²SCAN can give a metal moments that are too large, or that the real one lacks, and can choose the wrong order."], "caution": "Some of these results are doubtful; see the notes after them.", "values": {"band_gap_eV": 0.0, "gap_of_one_spin_eV": 1.98, "sizes_of_the_largest_moments_within_atomic_spheres_μB": {"Pd": 0.64, "O": 0.11}}, "structure": {"cell": {"a": 6.13, "c": 16.773}, "sites": [["Ag", "3a", 0, 0, 0], ["Pd", "3b", 0, 0, 0.5], ["Pd", "9d", 0.5, 0, 0.5], ["O", "6c", 0, 0, 0.2253], ["O", "18h", 0.1582, 0.8418, 0.1054]], "relaxed_in": "r²SCAN", "starting_structure": "a calculated one from the Alexandria database"}, "ground_state": {"method": "r²SCAN", "program": "dft", "energy_above_hull_meV_per_atom": 87, "band_gap_eV": 0.0, "magnetic_order": "ferromagnetic"}, "notes_on_the_results": {"notes": ["The bands touch, cross or nearly do, so any gap is under 0.05 eV.", "The band edges aren't followed once the gap has closed, so how far the bands overlap or have crossed is unknown.", "It is a half-metal in HSE06: the minority spin has a gap of 1.98 eV, with the Fermi level about 1.6 eV above the gap's lower edge.", "HSE06's state is the lower of two that were found with the d or f orbitals filled differently, by 2 meV per atom.", "In r²SCAN it is a half-metal too.", "The remaining notes are on the crystal's structure and ground state.", "The Pd ions lie on a symmetry axis and, by a rough count from the net moment, may have their d level partly filled. Uniform strains that split it led to no clearly lower state, but no run started from a Jahn–Teller distortion that alternates from ion to ion. So r²SCAN could have missed a gap that needs such a distortion, or an order of the orbitals or charges.", "The ground state's Fermi level lies about 0.7 eV above a gap of about 0.5 eV, with 1 electron between them for every 13 atoms."]}, "run_times": {"this_property": ["HSE06 single point with band energies, 2 runs (13 atoms, 108 k-points, bands at 8 k-points, spin-polarised): 76 s to 2.2 min each on 16 vCPUs (AMD EPYC).", "PBEsol+U single point, 6 runs (13 atoms, 16 k-points, spin-polarised): 6 to 17 s each on 4 vCPUs (Intel Xeon), summing to 77 s.", "PBEsol+U search for the lowest filling of the orbitals (13 atoms, 16 k-points, spin-polarised, light settings): 46 s on 4 vCPUs (Intel Xeon).", "Together these used 64 vCPU-minutes."]}}